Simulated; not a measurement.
{"formula": "Rb3Ti3O(PO4)3(P2O7)", "space_group": "Pca2_1", "property": "relaxed structure and ground state", "method": {"name": "PBE", "program": "VASP 6.6.1", "in_general": "The crystal is relaxed with density functional theory in VASP, a plane-wave PAW code, using PBE, a GGA functional, with spin. DFT starts from a learned potential's guess (PET-MAD or PET-OMat) where that lies near the starting structure, and from the starting structure too where the guess goes far. A few collinear magnetic orders are tried wherever a moment survives, and the relaxation keeps the starting symmetry unless such an order lowers it. All this is at 0 K, for perfectly ordered crystals, without zero-point energy, spin–orbit coupling, a Hubbard U or long-range dispersion forces. VASP gives the energies, forces and stresses, and our own optimiser moves the atoms and the cell, with the stress corrected for the finite cutoff."}, "values": {"volume_Å3_per_atom": 14.39, "density_g_per_cm3": 3.26, "formation_energy_eV_per_atom": -2.532, "band_gap_eV": 2.61, "least_direct_gap_eV": 2.65, "magnetic_order": "none"}, "structure": {"cell": {"a": 18.624, "b": 6.372, "c": 15.036}, "sites": [["Rb", "4a", 0.1491, 0.134, 0], ["Rb", "4a", 0.1523, 0.1337, 0.5547], ["Rb", "4a", 0.1756, 0.158, 0.2785], ["Ti", "4a", 0.0453, 0.7446, 0.1549], ["Ti", "4a", 0.0506, 0.7448, 0.3912], ["Ti", "4a", 0.1466, 0.7514, 0.7805], ["P", "4a", 0.0005, 0.2461, 0.4223], ["P", "4a", 0.009, 0.7541, 0.6246], ["P", "4a", 0.1012, 0.2532, 0.7778], ["P", "4a", 0.2232, 0.6432, 0.1275], ["P", "4a", 0.2264, 0.645, 0.436], ["O", "4a", 0.0185, 0.7582, 0.0212], ["O", "4a", 0.0281, 0.7583, 0.5255], ["O", "4a", 0.0367, 0.442, 0.1476], ["O", "4a", 0.0404, 0.0573, 0.1488], ["O", "4a", 0.0461, 0.4422, 0.399], ["O", "4a", 0.0494, 0.0572, 0.3978], ["O", "4a", 0.0538, 0.25, 0.8621], ["O", "4a", 0.0579, 0.2499, 0.6905], ["O", "4a", 0.0687, 0.76, 0.8649], ["O", "4a", 0.0692, 0.7485, 0.2718], ["O", "4a", 0.0795, 0.7609, 0.6802], ["O", "4a", 0.1484, 0.749, 0.1216], ["O", "4a", 0.149, 0.4522, 0.7795], ["O", "4a", 0.1535, 0.0642, 0.7799], ["O", "4a", 0.1543, 0.7537, 0.4142], ["O", "4a", 0.2139, 0.7591, 0.8834], ["O", "4a", 0.2227, 0.408, 0.1298], ["O", "4a", 0.227, 0.41, 0.4319], ["O", "4a", 0.2373, 0.7307, 0.5377], ["O", "4a", 0.2325, 0.7554, 0.7004]], "relaxed_in": "PBE", "starting_structure": "a measured one from the Crystallography Open Database", "before_relaxation": {"space_group": "Pca2_1", "cell": {"a": 18.281, "b": 6.293, "c": 14.773}, "sites": [["Rb", "4a", 0.1493, 0.1345, 0], ["Rb", "4a", 0.1544, 0.1315, 0.5541], ["Rb", "4a", 0.1751, 0.1556, 0.2783], ["Ti", "4a", 0.0444, 0.7429, 0.1531], ["Ti", "4a", 0.051, 0.7427, 0.3904], ["Ti", "4a", 0.1474, 0.7527, 0.7808], ["P", "4a", 0.0018, 0.246, 0.4208], ["P", "4a", 0.0098, 0.7555, 0.6241], ["P", "4a", 0.1029, 0.2556, 0.7772], ["P", "4a", 0.2228, 0.645, 0.1281], ["P", "4a", 0.2265, 0.6449, 0.4366], ["O", "4a", 0.0163, 0.7577, 0.0199], ["O", "4a", 0.0284, 0.7577, 0.5237], ["O", "4a", 0.0357, 0.4382, 0.1477], ["O", "4a", 0.0393, 0.0532, 0.1478], ["O", "4a", 0.0494, 0.4421, 0.396], ["O", "4a", 0.0506, 0.0568, 0.396], ["O", "4a", 0.054, 0.2557, 0.8624], ["O", "4a", 0.0594, 0.2524, 0.6902], ["O", "4a", 0.0672, 0.7606, 0.862], ["O", "4a", 0.071, 0.748, 0.269], ["O", "4a", 0.0819, 0.7624, 0.6776], ["O", "4a", 0.1481, 0.7482, 0.1167], ["O", "4a", 0.1518, 0.4552, 0.78], ["O", "4a", 0.1548, 0.0643, 0.7798], ["O", "4a", 0.1546, 0.7575, 0.4126], ["O", "4a", 0.2128, 0.7625, 0.887], ["O", "4a", 0.2221, 0.4075, 0.1323], ["O", "4a", 0.2277, 0.4116, 0.4312], ["O", "4a", 0.2347, 0.7253, 0.5399], ["O", "4a", 0.2357, 0.7586, 0.7039]]}}, "measured": ["The calculation began from the structure of COD 2010096 (Duhlev, Acta Crystallographica Section C, 1994, doi:10.1107/S010827019400079X)."], "notes_on_the_results": {"notes": ["Relaxed Rb₃Ti₃O(PO₄)₃(P₂O₇): space group Pca2_1, 124 atoms in the primitive cell, 14.39 Å³ per atom, 3.26 g/cm³", "Neighbours: Rb1 has 11 O at 2.83 to 3.47 Å [1 more O at 3.63 Å]. Rb2 has 10 O at 2.79 to 3.41 Å [2 more O at 3.58 to 3.64 Å]. Rb3 has 12 O at 2.88 to 3.72 Å [1 more O at 3.77 Å]. Ti1, Ti2 and Ti3 have 6 O at 1.81 to 2.07 Å [TiO₆ octahedron, uneven bonds, angles 84 to 95°]. P1, P2, P3, P4 and P5 have 4 O at 1.50 to 1.64 Å. O1, O2, O4, O6 and O15 have 1 P at 1.53 to 1.56 Å, 1 Ti at 1.96 to 2.07 Å (P–O–Ti 142 to 177°) and 2 Rb at 3.03 to 3.43 Å. O3, O9 and O13 have 1 P at 1.55 Å and 1 Ti at 1.91 to 1.94 Å (P–O–Ti 144 to 172°). O5, O11, O16 and O20 have 1 P at 1.55 to 1.56 Å, 1 Ti at 1.93 to 2.00 Å (P–O–Ti 147 to 162°) and 1 Rb at 3.20 to 3.52 Å. O7, O8 and O12 have 1 P at 1.54 to 1.55 Å, 1 Ti at 1.98 to 2.00 Å (P–O–Ti 137 to 148°) and 1 Rb at 2.79 to 3.06 Å. O10 has 2 Ti at 1.81 and 1.83 Å (155° apart) and 1 Rb at 3.28 Å. O14 has 1 P at 1.55 Å, 1 Ti at 2.00 Å (P–O–Ti 137°) and 3 Rb (1 at 3.24, 1 at 3.34 and 1 at 3.41 Å). O17 and O18 have 1 P at 1.50 Å and 3 Rb at 2.88 to 3.12 Å. O19 has 2 P at 1.63 and 1.64 Å (136° apart) and 2 Rb at 3.03 and 3.38 Å. The shortest Rb–P distance is 3.53 Å, Ti–Ti 3.55 Å, Rb–Rb 3.79 Å and Rb–Ti 3.90 Å.", "Formation energy: −2.532 eV per atom, from bcc Rb (space group Im-3m), hcp Ti (space group P6_3/mmc), black P (space group Cmce; measured enthalpies usually start from red P or else from white P, which lies higher) and O₂ molecules.", "Magnetism: no moments survive from a start with parallel spins.", "Band gap (PBE): 2.61 eV, indirect, from Γ to a point near k = (0, 0.3, 0). At their nearest, the two edges' k-points lie 0.30 Å⁻¹ apart. The least direct gap is 2.65 eV, at Γ. Here k is in the reciprocal axes of the conventional cell."]}, "run_times": {"this_calculation": ["The learned potential PET-MAD, first guess at the structure, which DFT may not use (124 atoms): 45 s on 4 vCPUs (AMD EPYC).", "VASP, PBE single point, 2 runs (124 atoms): 70 min (4 k-points, spin-polarised, light settings) and 4.7 h (12 k-points) on 32 vCPUs (Intel Xeon).", "The learned potential PET-OMat, finite-difference Hessian to precondition DFT's relaxation (124 atoms): 53 s on 4 vCPUs (AMD EPYC).", "VASP, PBE relaxation (124 atoms, 4 k-points, 6 steps): 5.5 h on 32 vCPUs (Intel Xeon).", "VASP, PBE single point with band energies (124 atoms, 6 k-points, bands at 46 k-points): 5.9 h on 32 vCPUs (AMD EPYC).", "Together these used 551 vCPU-hours."]}}